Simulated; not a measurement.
{"formula": "La5Te5S", "space_group": "C2/m", "property": "electric field gradients and quadrupole couplings", "method": {"name": "r²SCAN+rVV10", "program": "dft", "known_error": "In our tests on 74 crystals, 83 quadrupole couplings of various elements lay typically 10% from the measured ones, and within 25% four times in five, though small ones can be far off."}, "notes": ["The gradients are for atoms at rest. Vzz is the tensor's principal value of largest size. A coupling is the size of eQVzz/h, for the isotope's tabulated quadrupole moment Q (Stone, IAEA, INDC(NDS)-0833, 2021). A site's number counts its element's sites in the structure's order.", "Spin–orbit coupling is left out, which can move the gradients at and beside Te. In our tests it moved some heavy elements' by next to nothing, and Bi's in Bi₂Se₃ by over half.", "At Te1, Te2, Te3 and S, a coarser mesh of k-points may change the gradient by up to a quarter, or by 0.04 × 10²¹ V/m² where it is small."], "caution": "Some of these results are doubtful; see the notes after them.", "structure": {"cell": {"a": 14.205, "b": 6.357, "c": 8.905, "beta": 108.64}, "sites": [["La", "2a", 0, 0, 0], ["La", "4i", 0.3435, 0, 0.1589], ["La", "4i", 0.3434, 0, 0.6821], ["Te", "2d", 0, 0.5, 0.5], ["Te", "4i", 0.1624, 0, 0.8226], ["Te", "4i", 0.1709, 0, 0.3368], ["S", "2b", 0, 0.5, 0]], "relaxed_in": "r²SCAN+rVV10", "starting_structure": "a calculated one from the Alexandria database"}, "values": {"sites": {"La1": {"Vzz_1e21_V_per_m2": 7.06, "asymmetry": 0.08, "Vzz_axis": "along b (towards a neighbouring S)", "isotope": "139La", "quadrupole_coupling_size_MHz": 35.2, "highest_NQR_line_MHz": 7.53}, "La2": {"Vzz_1e21_V_per_m2": -2.46, "asymmetry": 0.08, "Vzz_axis": "towards a neighbouring Te", "isotope": "139La", "quadrupole_coupling_size_MHz": 12.3, "highest_NQR_line_MHz": 2.63}, "La3": {"Vzz_1e21_V_per_m2": 1.78, "asymmetry": 0.94, "Vzz_axis": "along its bonds to S and Te", "isotope": "139La", "quadrupole_coupling_size_MHz": 8.87, "highest_NQR_line_MHz": 1.72}, "Te1": {"Vzz_1e21_V_per_m2": 2.55, "asymmetry": 0.98}, "Te2": {"Vzz_1e21_V_per_m2": -0.97, "asymmetry": 0.1}, "Te3": {"Vzz_1e21_V_per_m2": 1.68, "asymmetry": 0.62}, "S": {"Vzz_1e21_V_per_m2": 1.97, "asymmetry": 0.12, "isotope": "33S", "quadrupole_coupling_size_MHz": 3.31, "highest_NQR_line_MHz": 1.66}}}, "ground_state": {"method": "r²SCAN+rVV10", "program": "dft", "energy_above_hull_meV_per_atom": 60, "magnetic_order": "none"}, "notes_on_the_results": {"notes": ["At La2, a coarser mesh of k-points changes the gradient by 5%.", "At La3, a coarser mesh of k-points changes the gradient by 12%.", "Where the asymmetry is near 1, Vzz's sign and axis say little."]}, "run_times": {"this_property": ["r²SCAN+rVV10 single point with electric field gradients, 2 runs (11 atoms): 14 s (240 k-points) and 38 s (480 k-points) on 16 vCPUs (AMD EPYC)."]}}